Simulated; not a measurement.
{"formula": "Hf2MnIr", "space_group": "P4/mmm", "property": "plasma frequency and Fermi velocity", "method": {"name": "r²SCAN", "program": "The DFT code and BoltzTraP2 26.3.1", "known_error": "In our tests on 28 metals, its plasma frequencies missed the measured ones by 13% in the median and were mostly too high, most of all in the magnets Fe and FeSn, at 1.7 and 2.6 times the measured."}, "notes": ["BoltzTraP2 interpolated the bands from 294 irreducible k-points. The sums over the Fermi surface are at 300 K, without spin–orbit coupling. The plasma frequency is Drude's, unscreened. All electrons are taken to have one mean free path λ, which isn't calculated. Correlations that make electrons heavier are left out."], "caution": "The crystal's structure or ground state is in some doubt; see the notes after the results.", "structure": {"cell": {"a": 4.506, "c": 3.251}, "sites": [["Hf", "2e", 0, 0.5, 0.5], ["Mn", "1a", 0, 0, 0], ["Ir", "1c", 0.5, 0.5, 0]], "relaxed_in": "r²SCAN", "starting_structure": "a calculated one from the Open Quantum Materials Database"}, "values": {"plasma_frequency_eV": 4.45, "rms_fermi_velocity_1e5_m_per_s": 6.73, "resistivity_times_mean_free_path_1e-16_ohm_m2": 17.3, "lowest_plasma_frequency_eV": 3.71, "highest_plasma_frequency_eV": 5.64, "resistivity_times_mean_free_path_along_best_axis_1e-16_ohm_m2": 11.1, "resistivity_times_mean_free_path_along_worst_axis_1e-16_ohm_m2": 24.0}, "ground_state": {"method": "r²SCAN", "program": "dft", "energy_above_hull_meV_per_atom": 66, "magnetic_order": "none"}, "notes_on_the_results": {"notes": ["The plasma frequency is 3.71 eV in the ab plane and 5.64 along c, with a root mean square of 4.45. On their own k-mesh, these sums have 0.28 states per eV and atom at the Fermi level.", "The resistivity times λ is 24.0 × 10⁻¹⁶ Ω m² in the ab plane and 11.1 along c, with a harmonic mean of 17.3.", "The remaining notes are on the crystal's structure and ground state.", "Another structure of this formula, one from the Materials Project in space group Fm-3m, lies 27 meV per atom below the crystal."]}, "run_times": {"this_property": ["r²SCAN single point with band energies, 3 runs (4 atoms, 648 k-points): from 13 s (bands at 117 k-points) to 19 s (bands at 320 k-points) on 4 vCPUs (Intel Xeon), summing to 48 s.", "BoltzTraP2, band interpolation and Boltzmann transport, 2 runs (4 atoms, 5 bands): 10 s (117 irreducible k-points) and 10 s (294 irreducible k-points) on 4 vCPUs (AMD EPYC).", "Together these used 4.5 vCPU-minutes."]}}